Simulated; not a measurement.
{"series": "Responses to fields and strains: HfO2 with 2n Sc on cation sites and n anion vacancies, in a cell of 32 formula units, as a (111) film at -2% strain", "what_changes": "the number n", "about": "These values are gathered from the members' own records, and the series may have further members that aren't given here. A pair of members is compared in the methods that have both. The methods disagree on it if two put it in opposite orders, each by more than any stated margin, and it's otherwise too close to tell if one is within that margin. Signs are counted likewise. A percentage is null where the mean size is within the margin. Agreement between methods doesn't show that they're right.", "quantities": [{"quantity": "the polar phase's static permittivity normal to the film", "methods_and_checks": ["DFT, for one domain at 0 K, from structures that the learned potential PET-MAD proposed. Each functional has its own relaxations. Against measurements, the static permittivity of stress-free cells in r²SCAN+rVV10 had errors of −31 to +145% (8 values) in HfO2 and its alloys and −11 to +27% (6 values) in ZrO2 and its alloys."], "members": [{"member": "n = 0 (Hf32O64)", "r²SCAN+rVV10": 21.3, "r²SCAN": 21.9, "PBEsol": 22.6, "LDA": 21.4}, {"member": "n = 1 (Hf30Sc2O63)", "r²SCAN+rVV10": 20.7, "r²SCAN": 21.3, "PBEsol": 22.1, "LDA": 20.9}, {"member": "n = 2 (Hf28Sc4O62)", "r²SCAN+rVV10": 22.3, "r²SCAN": 22.8, "PBEsol": 23.8, "LDA": 23.3}], "agreement": {"margin": 0.2, "all methods": {"on_each_member's_sign": {"agree": 3, "disagree": 0}, "on_each_pair's_order": {"agree": 3, "disagree": 0}}, "r²SCAN against r²SCAN+rVV10": {"on_each_member's_sign": {"agree": 3, "disagree": 0}, "on_each_pair's_order": {"agree": 3, "disagree": 0}, "mean_difference": 0.567, "mean_absolute_difference_as_percent_of_the_mean_size": 2.6, "mean_absolute_difference_in_changes_between_members_as_percent_of_their_mean_size": 6.3}, "PBEsol against r²SCAN+rVV10": {"on_each_member's_sign": {"agree": 3, "disagree": 0}, "on_each_pair's_order": {"agree": 3, "disagree": 0}, "mean_difference": 1.4, "mean_absolute_difference_as_percent_of_the_mean_size": 6.5, "mean_absolute_difference_in_changes_between_members_as_percent_of_their_mean_size": 12.5}, "LDA against r²SCAN+rVV10": {"on_each_member's_sign": {"agree": 3, "disagree": 0}, "on_each_pair's_order": {"agree": 3, "disagree": 0}, "mean_difference": 0.433, "mean_absolute_difference_as_percent_of_the_mean_size": 2.0, "mean_absolute_difference_in_changes_between_members_as_percent_of_their_mean_size": 56.3}}}, {"quantity": "the polar phase's e33, in C/m²", "methods_and_checks": ["DFT, for one domain at 0 K, from structures that the learned potential PET-MAD proposed. Each functional has its own relaxations. Signs are for an axis along the polarisation, as counted from the fluorite structure. This quantity wasn't checked against measurements in HfO2 or ZrO2."], "members": [{"member": "n = 0 (Hf32O64)", "r²SCAN+rVV10": -1.75, "r²SCAN": -1.55, "PBEsol": -1.67, "LDA": -1.88}, {"member": "n = 1 (Hf30Sc2O63)", "r²SCAN+rVV10": -1.52, "r²SCAN": -1.32, "PBEsol": -1.45, "LDA": -1.66}, {"member": "n = 2 (Hf28Sc4O62)", "r²SCAN": -0.86, "PBEsol": -0.92, "LDA": -0.89}]}, {"quantity": "the polar phase's d33 with its plane clamped, in pm/V", "methods_and_checks": ["DFT, for one domain at 0 K, from structures that the learned potential PET-MAD proposed. Each functional has its own relaxations. Signs are for an axis along the polarisation, as counted from the fluorite structure. This quantity wasn't checked against measurements in HfO2 or ZrO2."], "members": [{"member": "n = 0 (Hf32O64)", "r²SCAN+rVV10": -2.49, "r²SCAN": -2.71, "PBEsol": -2.52, "LDA": -2.19}, {"member": "n = 1 (Hf30Sc2O63)", "r²SCAN+rVV10": -2.28, "r²SCAN": -2.42, "PBEsol": -2.28, "LDA": -2.01}, {"member": "n = 2 (Hf28Sc4O62)", "r²SCAN": -3.71, "PBEsol": -3.56, "LDA": -3.37}]}, {"quantity": "the monoclinic phase's static permittivity normal to the film, with its long axis (when stress-free) at about 55° to the film's normal, its twofold axis at about 55° to the film's normal and the normal within its acute angle", "methods_and_checks": ["DFT, for one domain at 0 K, from structures that the learned potential PET-MAD proposed. Each functional has its own relaxations. Against measurements, the static permittivity of stress-free cells in r²SCAN+rVV10 had errors of −31 to +145% (8 values) in HfO2 and its alloys and −11 to +27% (6 values) in ZrO2 and its alloys."], "members": [{"member": "n = 0 (Hf32O64)", "note": "In every method the monoclinic cell lies 29 to 33% of the way from the pure phase to the tetragonal phase, so its permittivity can be far from an undistorted one's.", "r²SCAN+rVV10": 19.1, "r²SCAN": 19.5, "PBEsol": 19.9, "LDA": 19.1}, {"member": "n = 1 (Hf30Sc2O63)", "note": "In every method the monoclinic cell lies 29 to 34% of the way from the pure phase to the tetragonal phase, so its permittivity can be far from an undistorted one's.", "r²SCAN+rVV10": 20.3, "r²SCAN": 20.6, "PBEsol": 21.3, "LDA": 20.6}], "agreement": {"margin": 0.2, "all methods": {"on_each_member's_sign": {"agree": 2, "disagree": 0}, "on_each_pair's_order": {"agree": 1, "disagree": 0}}, "r²SCAN against r²SCAN+rVV10": {"on_each_member's_sign": {"agree": 2, "disagree": 0}, "on_each_pair's_order": {"agree": 1, "disagree": 0}, "mean_difference": 0.35, "mean_absolute_difference_as_percent_of_the_mean_size": 1.8, "mean_absolute_difference_in_changes_between_members_as_percent_of_their_mean_size": 8.3}, "PBEsol against r²SCAN+rVV10": {"on_each_member's_sign": {"agree": 2, "disagree": 0}, "on_each_pair's_order": {"agree": 1, "disagree": 0}, "mean_difference": 0.9, "mean_absolute_difference_as_percent_of_the_mean_size": 4.6, "mean_absolute_difference_in_changes_between_members_as_percent_of_their_mean_size": 16.7}, "LDA against r²SCAN+rVV10": {"on_each_member's_sign": {"agree": 2, "disagree": 0}, "on_each_pair's_order": {"agree": 1, "disagree": 0}, "mean_difference": 0.15, "mean_absolute_difference_as_percent_of_the_mean_size": 0.8, "mean_absolute_difference_in_changes_between_members_as_percent_of_their_mean_size": 25.0}}}, {"quantity": "the tetragonal phase's static permittivity normal to the film, with its fourfold axis at about 55° to the film's normal", "methods_and_checks": ["DFT, for one domain at 0 K, from structures that the learned potential PET-MAD proposed. Each functional has its own relaxations. Against measurements, the static permittivity of stress-free cells in r²SCAN+rVV10 had errors of −31 to +145% (8 values) in HfO2 and its alloys and −11 to +27% (6 values) in ZrO2 and its alloys."], "members": [{"member": "n = 1 (Hf30Sc2O63)", "note": "In r²SCAN+rVV10, r²SCAN and PBEsol the tetragonal cell has distorted with the cell's own period, and only 4 to 61% of the Hf and Zr that could have eight bonds keep them. That can halve its permittivity. The other methods are in a less distorted form.", "r²SCAN+rVV10": 35.5, "r²SCAN": 25.4, "PBEsol": 37.7, "LDA": 43.4}, {"member": "n = 2 (Hf28Sc4O62)", "note": "In every method the tetragonal cell has distorted with the cell's own period, and only 43 to 67% of the Hf and Zr that could have eight bonds keep them. That can halve its permittivity.", "r²SCAN+rVV10": 32.1, "r²SCAN": 28.4, "PBEsol": 35.8, "LDA": 30.0}], "agreement": {"margin": 0.3, "all methods": {"on_each_member's_sign": {"agree": 2, "disagree": 0}, "on_each_pair's_order": {"agree": 0, "disagree": 1}}, "r²SCAN against r²SCAN+rVV10": {"on_each_member's_sign": {"agree": 2, "disagree": 0}, "on_each_pair's_order": {"agree": 0, "disagree": 1}, "mean_difference": -6.9, "mean_absolute_difference_as_percent_of_the_mean_size": 20.4, "mean_absolute_difference_in_changes_between_members_as_percent_of_their_mean_size": 188.2}, "PBEsol against r²SCAN+rVV10": {"on_each_member's_sign": {"agree": 2, "disagree": 0}, "on_each_pair's_order": {"agree": 1, "disagree": 0}, "mean_difference": 2.95, "mean_absolute_difference_as_percent_of_the_mean_size": 8.7, "mean_absolute_difference_in_changes_between_members_as_percent_of_their_mean_size": 44.1}, "LDA against r²SCAN+rVV10": {"on_each_member's_sign": {"agree": 2, "disagree": 0}, "on_each_pair's_order": {"agree": 1, "disagree": 0}, "mean_difference": 2.9, "mean_absolute_difference_as_percent_of_the_mean_size": 14.8, "mean_absolute_difference_in_changes_between_members_as_percent_of_their_mean_size": 294.1}}}]}